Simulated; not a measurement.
{"material": "amorphous Si₄₄Ge₂₂S₃₄", "nominal_atomic_percent": {"Ge": 22.0, "S": 34.0, "Si": 44.0}, "how_its_cells_were_made": "A learned potential (a NEP) cooled 6 melts of about 100 atoms (starting temperature 1200 K) at 0.7 K/ps, under 0.3 GPa, and another, PET-MAD, annealed them. VASP, in r²SCAN+rVV10 without spin, then relaxed each glass's atoms and volume at 0 K. The melts were cooled under a load, which was chosen to bring six trial glasses near their measured densities. So fast a quench leaves more disorder than a real glass has, and the composition may really crystallise or unmix.", "cell": "Number 4 of 6. One cell's values scatter about the glass's.", "atoms_in_the_cell": {"Ge": 22, "S": 34, "Si": 44}, "structure": {"method": "A learned potential's quench, last relaxed in r²SCAN+rVV10 by our DFT code.", "cubic_cell_side_angstrom": 12.975, "positions_angstrom": {"Ge": [[1.13, 1.56, 4.91], [10.74, 3.24, 6.19], [2.07, 12.96, 3.05], [10.72, 5.08, 4.55], [7.74, 0.43, 7.29], [11.77, 8.49, 1.95], [6.0, 5.62, 8.74], [6.78, 2.32, 10.52], [9.61, 4.84, 10.47], [0.76, 5.92, 11.84], [9.75, 5.94, 12.77], [9.12, 8.36, 12.31], [6.5, 8.53, 4.14], [2.52, 9.31, 7.76], [11.98, 10.75, 0.9], [9.1, 11.73, 3.79], [1.98, 1.58, 7.28], [7.78, 4.0, 9.07], [9.43, 0.13, 1.26], [10.75, 6.73, 9.32], [11.39, 12.47, 6.27], [12.05, 6.21, 0.84]], "S": [[7.95, 0.87, 3.82], [2.74, 6.66, 12.89], [9.87, 8.89, 3.35], [7.49, 6.58, 3.17], [2.09, 12.38, 7.86], [2.76, 9.08, 10.04], [5.62, 8.65, 7.54], [6.01, 6.08, 0.25], [11.36, 8.18, 11.14], [4.66, 10.03, 12.61], [12.38, 2.7, 1.77], [2.61, 5.2, 9.42], [1.27, 3.58, 12.11], [5.27, 11.44, 9.38], [4.46, 2.26, 9.92], [7.89, 7.86, 10.35], [4.0, 5.99, 3.39], [0.97, 10.16, 12.87], [7.39, 3.6, 5.16], [7.6, 10.14, 1.02], [2.68, 9.24, 3.46], [4.72, 2.09, 3.46], [4.92, 4.1, 7.02], [5.23, 11.6, 3.37], [0.92, 6.73, 5.6], [9.21, 4.16, 1.38], [12.79, 0.35, 12.24], [3.73, 3.45, 0.84], [8.27, 6.43, 6.71], [1.54, 3.73, 4.29], [12.7, 5.63, 8.92], [12.71, 12.23, 2.69], [2.75, 12.56, 11.17], [5.8, 0.27, 0.33]], "Si": [[5.38, 0.18, 6.55], [12.89, 10.65, 5.58], [11.07, 8.2, 7.43], [8.41, 5.41, 4.85], [5.77, 5.45, 2.3], [4.45, 4.54, 10.27], [4.14, 5.15, 12.57], [10.68, 10.29, 10.7], [8.6, 9.75, 9.62], [3.5, 11.36, 6.64], [7.11, 10.61, 3.09], [11.84, 8.96, 4.26], [7.14, 11.35, 10.43], [5.63, 3.14, 1.79], [7.89, 0.4, 9.68], [10.55, 2.74, 11.13], [11.77, 7.03, 5.49], [4.3, 2.07, 7.68], [6.39, 11.27, 12.66], [11.79, 0.15, 8.54], [4.13, 7.94, 4.36], [10.13, 0.65, 10.16], [3.83, 10.75, 10.78], [12.87, 2.38, 11.12], [12.51, 3.91, 7.64], [9.15, 11.73, 6.23], [9.12, 9.66, 7.32], [7.39, 8.37, 6.36], [3.86, 7.61, 6.71], [11.32, 0.95, 2.63], [0.21, 2.01, 8.82], [3.18, 5.37, 7.35], [9.29, 2.31, 0.14], [2.17, 11.05, 4.68], [12.54, 11.08, 9.43], [0.89, 11.6, 11.32], [1.26, 4.68, 6.15], [10.67, 12.31, 12.18], [11.29, 4.45, 2.29], [8.45, 2.82, 6.95], [6.93, 2.1, 12.94], [11.67, 1.4, 4.95], [0.07, 9.56, 7.68], [5.93, 0.5, 4.23]]}}, "density": {"method": "The volume that VASP's r²SCAN+rVV10 gave after the learned potential's quench.", "known_error": "It was about 4% under the measured density in 32 chalcogenide glasses and films.", "g_per_cm3": 2.98}, "thermal_conductivity": {"method": "Calculated by the harmonic theory of Allen and Feldman, in r²SCAN+rVV10 without spin, by our plane-wave PAW DFT code. That relaxed the cell's atoms again at its volume, to 0.003 eV/Å, and found its force constants by perturbation theory, at 300 eV and Γ. They were interpolated to 4×4×4 wavevectors. The long-ranged forces of the Born charges are left out in this cell, and the levels there are smeared by 0.05 eV. A mode's diffusivity sums its couplings to the others by the heat flux, and we gave that sum's delta function a Gaussian's standard deviation of 0.77 meV, which is four spacings of the lower half of the modes. The modes have Bose–Einstein statistics, and the structure is frozen at every temperature. Anharmonicity, the long free paths of sound waves, any electrons' heat and a film's interfaces are left out.", "known_error": "It usually reads low, and it failed its check on changes. For about 35 chalcogenide glasses and films at room temperature, it gave a median of about 0.75 of the measured value, and 0.6 to 1.15 for eight in ten. Most bulk selenides read about 0.7, as did Ge₂Sb₂Te₅, the best-measured film, while one laboratory's films and two Te-rich glasses mostly read high. It followed the changes among bulk Ge–Ga–Se glasses, but among like tellurides it did worse than assuming none. Other temperatures are unchecked, and many such glasses soften or crystallise below 600 K.", "at_300_k_w_per_m_k": 0.359, "along_x_y_and_z_at_300_k_w_per_m_k": [0.342, 0.368, 0.366], "by_temperature_w_per_m_k": {"100 K": 0.269, "150 K": 0.315, "200 K": 0.338, "250 K": 0.351, "300 K": 0.359, "400 K": 0.367, "500 K": 0.371, "600 K": 0.373}, "notes_on_the_results": {"cautions": ["Its response to a field was very uneven, or off by over 10% by the program's estimate, so it was run again without the field."]}}, "run_times": ["r²SCAN+rVV10 relaxation, perturbation theory with a field and Allen–Feldman sums in our DFT code (100 atoms): 315 s on 16 vCPUs (AMD EPYC).", "r²SCAN+rVV10 relaxation, perturbation theory and Allen–Feldman sums in our DFT code (100 atoms): 328 s on 16 vCPUs (AMD EPYC)."]}